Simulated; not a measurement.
{"formula": "Ca3AlP3", "space_group": "P2_1/c", "property": "electric field gradients and quadrupole couplings", "method": {"name": "r²SCAN", "program": "dft", "known_error": "In our tests on 74 crystals, 83 quadrupole couplings of various elements lay typically 10% from the measured ones, and within 25% four times in five, though small ones can be far off."}, "notes": ["The gradients are for atoms at rest. Vzz is the tensor's principal value of largest size. A coupling is the size of eQVzz/h, for the isotope's tabulated quadrupole moment Q (Stone, IAEA, INDC(NDS)-0833, 2021). A site's number counts its element's sites in the structure's order.", "The remaining notes are on the crystal's structure and ground state.", "The gap in r²SCAN is typically 20 to 30% too narrow, by our tests."], "caution": "Some of these results are doubtful; see the notes after them.", "structure": {"cell": {"a": 8.086, "b": 7.235, "c": 11.306, "beta": 99.04}, "sites": [["Ca", "4e", 0.0941, 0.2377, 0.081], ["Ca", "4e", 0.2127, 0.7404, 0.2189], ["Ca", "4e", 0.4021, 0.1815, 0.8817], ["Al", "4e", 0.3194, 0.5814, 0.9615], ["P", "4e", 0.1047, 0.0745, 0.3385], ["P", "4e", 0.2483, 0.6093, 0.4899], ["P", "4e", 0.4324, 0.0702, 0.641]], "relaxed_in": "r²SCAN", "starting_structure": "a calculated one from the Alexandria database"}, "values": {"sites": {"Ca1": {"Vzz_1e21_V_per_m2": -1.15, "asymmetry": 0.64, "isotope": "43Ca", "quadrupole_coupling_size_MHz": 1.14, "highest_NQR_line_MHz": 0.233}, "Ca2": {"Vzz_1e21_V_per_m2": -1.45, "asymmetry": 0.67, "isotope": "43Ca", "quadrupole_coupling_size_MHz": 1.43, "highest_NQR_line_MHz": 0.291}, "Ca3": {"Vzz_1e21_V_per_m2": 1.72, "asymmetry": 0.29, "isotope": "43Ca", "quadrupole_coupling_size_MHz": 1.69, "highest_NQR_line_MHz": 0.36}, "Al": {"Vzz_1e21_V_per_m2": 2.01, "asymmetry": 0.44, "Vzz_axis": "towards a neighbouring P", "isotope": "27Al", "quadrupole_coupling_size_MHz": 7.13, "highest_NQR_line_MHz": 2.07}, "P1": {"Vzz_1e21_V_per_m2": 2.01, "asymmetry": 0.31}, "P2": {"Vzz_1e21_V_per_m2": 2.92, "asymmetry": 0.65}, "P3": {"Vzz_1e21_V_per_m2": -1.78, "asymmetry": 0.95}}}, "ground_state": {"method": "r²SCAN", "program": "dft", "energy_above_hull_meV_per_atom": 12, "magnetic_order": "none"}, "notes_on_the_results": {"notes": ["By Löwdin's projections, Al's p orbital along the axis of Vzz holds 0.62 electrons, and the two across it 0.68 each on average. These counts move charge from anions to cations, so they compare only between sites with like neighbours, and to about 0.03 electron. In our tests an imbalance of under 0.2 electron followed the gradient poorly.", "Where the asymmetry is near 1, Vzz's sign and axis say little.", "The remaining notes are on the crystal's structure and ground state.", "The crystal lies 12 meV per atom above another structure of this formula, one built by analogy with a form of Ca₃InP₃, in space group Pnma."]}, "run_times": {"this_property": ["r²SCAN single point with electric field gradients (28 atoms, 60 k-points): 12 s on 16 vCPUs (AMD EPYC).", "r²SCAN single point (28 atoms, 60 k-points): 12 s on 16 vCPUs (AMD EPYC).", "Together these used 6.4 vCPU-minutes."]}}